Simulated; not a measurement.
{"formula": "Rb3HfF7", "space_group": "Cm", "property": "refractive index and optical absorption", "method": {"name": "r²SCAN by independent particles, moved to HSE06's gap, without excitons, local fields, phonons or spin–orbit coupling", "program": "dft", "known_error": "In our tests on 54 crystals with direct gaps over 1.2 eV, it missed the refractive index measured below the gap by 3% on average, while Abbe numbers were about a quarter too high, and absorption near the edge was often only half the measured."}, "notes": ["The onsets rest on HSE06's gap, which is too narrow in such halides, and leave out excitons, which lower a real edge and so take back part of that error. In our tests on five, that gap lay from 1.5 eV under the measured edge of absorption to 0.3 above it.", "The remaining notes are on the crystal's structure and ground state.", "The gap of a halide in r²SCAN is typically 25 to 35% too narrow, by our tests."], "caution": "The crystal's structure or ground state is in some doubt; see the notes after the results.", "values": {"refractive_index_at_long_wavelengths": 1.43, "electronic_permittivity": 2.04, "refractive_index_at_589_nm": 1.44, "birefringence_at_long_wavelengths": 0.001, "birefringence_at_589_nm": 0.001, "abbe_number": 95, "onset_of_direct_absorption_at_1_per_μm_eV": 8.46, "onset_above_band_gap_eV": 0.41, "onset_of_direct_absorption_at_10_per_μm_eV": 9.74, "direct_absorption_at_589_nm_per_μm": 0, "efficiency_of_an_ideal_solar_cell_0.5_μm_thick_by_direct_absorption_percent": 0.0}, "structure": {"cell": {"a": 8.795, "b": 8.435, "c": 7.11, "beta": 124.29}, "sites": [["Rb", "2a", 0, 0, 0], ["Rb", "4b", 0.0042, 0.2634, 0.5058], ["Hf", "2a", 0.4551, 0, 0.9722], ["F", "2a", 0.1681, 0, 0.765], ["F", "2a", 0.3711, 0, 0.1909], ["F", "2a", 0.6318, 0, 0.868], ["F", "4b", 0.1324, 0.3361, 0.212], ["F", "4b", 0.3797, 0.2057, 0.7822]], "relaxed_in": "r²SCAN", "starting_structure": "a calculated one from the Alexandria database"}, "ground_state": {"method": "r²SCAN", "program": "dft", "energy_above_hull_meV_per_atom": 0, "magnetic_order": "none"}, "notes_on_the_results": {"notes": ["Every transition is moved up by 1.31 eV, which makes the least direct gap 8.06 eV, as in HSE06. That is also its band gap, to within 0.02 eV.", "The transition across r²SCAN's least direct gap, at Γ, is forbidden or nearly so: its Kane energy 2|p|²/m is under 0.01 eV. The first transition at that point whose mean Kane energy is 1 eV or more lies 0.36 eV higher.", "Direct absorption that is under 1 per μm, but can still matter in a thick piece, begins at the least direct gap of 8.06 eV.", "Some polarisation reaches 1 per μm at 8.42 eV, and at 8.52 eV all of them do, a spread of 0.09 eV. The first polarisation lies nearly perpendicular to the bc plane and the last along c, 88° apart.", "Up to 15 eV, the mean ε₂, smoothed by 0.1 eV, has peaks of 2.1 at 10.6 eV and 2.3 at 13.4 eV.", "The remaining notes are on the crystal's structure and ground state.", "Learned potentials relaxed some other structures of this formula and put them higher, and DFT didn't calculate them, so one may still be lower."]}, "run_times": {"this_property": ["HSE06 single point with band energies (11 atoms, 3×3×3 k-mesh, bands at 6 k-points): 21 s on 16 vCPUs (Intel Xeon).", "r²SCAN single point with independent-particle optics (11 atoms, 75 k-points, 105 bands, k·p interpolation between the k-points): 91 s on 4 vCPUs (Intel Xeon).", "r²SCAN single point with independent-particle optics (11 atoms, 75 k-points, 1 k-point for the optics, 36 empty bands): 47 s on 4 vCPUs (Intel Xeon).", "Together these used 15 vCPU-minutes."]}}